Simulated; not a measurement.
{"formula": "YbFe2Si2", "space_group": "I4/mmm", "property": "vacancy", "of": {"defect": "Fe vacancy", "charge": 0}, "method": {"name": "r²SCAN supercell, relaxed in a fixed cell", "program": "dft", "known_error": "In 25 pure metals the vacancy's energy was 0.3 eV from the measured one on average and up to 1.1 eV off; no alloy or metallic compound was checked, and of magnetic compounds only two oxides, whose O vacancies were 0.3 and 0.9 eV too high."}, "notes": ["It is in a ferromagnetic supercell of 60 atoms that repeats every 10.5 Å.", "Without a U, a semilocal functional misjudges the 4f shell of Yb. So a vacancy that changes the number of 4f electrons may be 1 eV or more off, and in an oxide one that adds to them is probably too cheap.", "In the compound the chemical potential of Fe is at most its element's, and wherever it is lower, the vacancy costs less by as much.", "The values leave out spin–orbit coupling.", "The remaining notes are on the crystal's structure and ground state.", "r²SCAN binds trivalent Yb too weakly, by about 0.6 eV for each Yb atom beyond its usual error, and divalent YbCl₂ by 0.4, in our tests against measurement. It also puts Yb's filled 4f levels too high, which narrows the gap of a compound of divalent Yb or closes it.", "r²SCAN can give a metal moments that are too large, or that the real one lacks, and can choose the wrong order."], "caution": "The crystal's structure or ground state is in some doubt; see the notes after the results.", "structure": {"cell": {"a": 3.824, "c": 10.453}, "sites": [["Yb", "2a", 0, 0, 0], ["Fe", "4d", 0, 0.5, 0.25], ["Si", "4e", 0, 0, 0.3861]], "relaxed_in": "r²SCAN", "starting_structure": "a calculated one from the Materials Project"}, "values": {"formation_energy_with_its_atom_put_in_its_element_eV": 1.8, "the_same_with_no_atom_moved_eV": 1.9, "element_as": "ferromagnetic bcc Fe (space group Im-3m)", "change_of_net_moment_muB": -1.8}, "ground_state": {"method": "r²SCAN", "program": "dft", "energy_above_hull_meV_per_atom": 0, "magnetic_order": "ferromagnetic"}, "notes_on_the_results": {"notes": ["Relaxing moves the nearest atoms: 4 Si by 0.09 Å inwards; 4 Fe by 0.08 Å outwards.", "A learned potential (PET-OMat) gave DFT its first guess, and found no other low minimum by pushing the atoms around this vacancy.", "The remaining notes are on the crystal's structure and ground state.", "Spin–orbit coupling takes the ground state's density of states at the Fermi level from 0.87 to 1.45 per eV per atom. So large a change may come from a sharp peak, and is then unreliable."]}, "run_times": {"this_property": ["The learned potential PET-OMat, relaxations of a supercell with a vacancy (59 atoms, 1 defect position): 31 s on 16 vCPUs (AMD EPYC).", "r²SCAN relaxation in a fixed cell, 2 runs (16 k-points, spin-polarised, 4 steps): 2.6 min (60 atoms) and 2.9 min (59 atoms) on 16 vCPUs (Intel Xeon).", "r²SCAN single point, 3 runs (spin-polarised): from 71 s (5 atoms, 2,160 k-points) to 14 min (59 atoms, 180 k-points) on 16 vCPUs (Intel Xeon), summing to 17 min.", "r²SCAN single point (5 atoms, 192 k-points, spin-polarised): 21 s on 4 vCPUs (Intel Xeon).", "Together these used 6.2 vCPU-hours.", "Its runs, timed or not, include those on the perfect crystal, but not any shared ones behind its element's energy."]}}